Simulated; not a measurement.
{"formula": "Ce2N2H", "space_group": "P-3m1", "property": "plasma frequency and Fermi velocity", "method": {"name": "r²SCAN", "program": "The DFT code and BoltzTraP2 26.3.1", "known_error": "In our tests on 28 metals, its plasma frequencies missed the measured ones by 13% in the median and were mostly too high, most of all in the magnets Fe and FeSn, at 1.7 and 2.6 times the measured."}, "notes": ["BoltzTraP2 interpolated the bands from 812 irreducible k-points. The sums over the Fermi surface are at 300 K, without spin–orbit coupling. The plasma frequency is Drude's, unscreened. All electrons are taken to have one mean free path λ, which isn't calculated. Correlations that make electrons heavier are left out.", "These are the figures of the magnetic order that is given, and can change much with that order.", "Where Ce's 4f states lie at the Fermi level, their correlation can make the real velocity and plasma frequency far lower.", "The remaining notes are on the crystal's structure and ground state.", "r²SCAN leaves the 4f electron of trivalent Ce at the Fermi level, which can make an insulator a metal. A partly filled 4f shell has several states in r²SCAN, and a calculation can end in one that is up to 0.1 eV per atom above the lowest.", "r²SCAN can give a metal moments that are too large, or that the real one lacks, and can choose the wrong order."], "caution": "The crystal's structure or ground state is in some doubt; see the notes after the results.", "structure": {"cell": {"a": 3.986, "c": 5.632}, "sites": [["Ce", "2d", "1/3", "2/3", 0.2602], ["N", "2d", "1/3", "2/3", 0.6699], ["H", "1a", 0, 0, 0]], "relaxed_in": "r²SCAN", "starting_structure": "a calculated one, made by putting other elements into a structure from the Materials Project or the Crystallography Open Database and relaxing it with the learned potential PET-OMat"}, "values": {"plasma_frequency_eV": 0.59, "rms_fermi_velocity_1e5_m_per_s": 0.45, "resistivity_times_mean_free_path_1e-16_ohm_m2": 74.9, "lowest_plasma_frequency_eV": 0.43, "highest_plasma_frequency_eV": 0.65, "resistivity_times_mean_free_path_along_best_axis_1e-16_ohm_m2": 65.3, "resistivity_times_mean_free_path_along_worst_axis_1e-16_ohm_m2": 106, "spin_polarisation_of_current_percent": 100}, "ground_state": {"method": "r²SCAN", "program": "dft", "energy_above_hull_meV_per_atom": 15, "magnetic_order": "ferromagnetic", "kind_of_order_is_decided_in_this_method": false}, "notes_on_the_results": {"notes": ["The plasma frequency is 0.65 eV in the ab plane and 0.43 along c, with a root mean square of 0.59.", "The resistivity times λ is 65.3 × 10⁻¹⁶ Ω m² in the ab plane and 106 along c, with a harmonic mean of 74.9.", "The mean plasma frequency is 0.59 eV for the majority spin and 0.00 eV for the minority spin, which add in squares. In these sums the two spins have 1.01 and 0.00 states per eV and atom. With one relaxation time, the current's spin polarisation is 100%, in favour of the majority spin.", "The remaining notes are on the crystal's structure and ground state.", "The magnetic order is undecided, since the lowest states are too close to rank with confidence."]}, "run_times": {"this_property": ["r²SCAN single point with band energies, 5 runs (5 atoms, 1,728 k-points, spin-polarised): from 9 s (bands at 127 k-points) to 22 s (bands at 812 k-points) on 16 vCPUs (Intel Xeon), summing to 85 s.", "BoltzTraP2, band interpolation and Boltzmann transport, 3 runs (5 atoms, 6 bands): from 5 s (351 irreducible k-points) to 8 s (812 irreducible k-points) on 4 vCPUs (Intel Xeon), summing to 19 s.", "Together these used 24 vCPU-minutes."]}}